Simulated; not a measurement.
{"formula": "VW3Mo4", "space_group": "Pmmm", "property": "orbital make-up of the electronic states", "method": {"name": "r²SCAN, with Löwdin's projections of the states", "program": "our DFT code", "known_error": "In our tests on 61 crystals, our DFT code and VASP agreed within 0.05 eV on a centre and 1 point on a share nine times in ten, but another choice of orbitals often changes a share by 10 to 60% of itself, and typically moves a centre by 0.1 eV, or by 0.3 for an early metal's d and 0.7 for a metal's p."}, "notes": ["Our DFT code projects the states on free atoms' orbitals, made orthogonal by Löwdin's method, and our own script averages over energy, so counts and shares are approximate.", "A shell's centre is the mean energy of the middle 80% of its filled states, over all its element's atoms, and its marks are the means around their 10% and 90% points. Its count includes its share of the bonds, so a formally empty shell has one too.", "Energies are from the Fermi level, and states are counted down to −17 eV. A shell may have gaps between its marks, so its centre is a mean and needn't be a level. Weight in a distant band can pull a mark far out, and the centre too.", "Densities of states are of both spins, and are converged to about 5%, except beside narrow peaks and in dips. Those at the Fermi level are averaged over about 0.1 eV, so beside a steep edge they take in its tail.", "The rest of the states lies in shells that aren't named, such as most elements' outer s, or in no orbital, as between the atoms. Most metals' empty p shells aren't projected on, so their neighbours' counts and shares take in part of that weight.", "These states are calculated without spin–orbit coupling, which would split W 5d."], "structure": {"cell": {"a": 3.144, "b": 4.44, "c": 8.854}, "sites": [["V", "1a", 0, 0, 0], ["W", "1c", 0, 0, 0.5], ["W", "2r", 0, 0.5, 0.247], ["Mo", "1f", 0.5, 0.5, 0], ["Mo", "1h", 0.5, 0.5, 0.5], ["Mo", "2s", 0.5, 0, 0.2468]], "relaxed_in": "r²SCAN", "starting_structure": "a calculated one from the Alexandria database"}, "values": {"filled_shells": {"V 3d": {"electrons_per_atom": 3.8, "centre_eV": -1.87, "lower_mark_eV": -3.9, "upper_mark_eV": -0.7}, "W 5d": {"electrons_per_atom": 4.8, "centre_eV": -3.01, "lower_mark_eV": -4.9, "upper_mark_eV": -1.2}, "Mo 4d": {"electrons_per_atom": 5.3, "centre_eV": -2.82, "lower_mark_eV": -4.9, "upper_mark_eV": -1.0}}, "states_at_the_fermi_level_per_eV_per_atom": 0.47, "mean_states_per_eV_per_atom_in_ranges_from_the_fermi_level": {"−1.5 to 0 eV": 0.76, "−0.3 to 0 eV": 0.43, "0 to 0.3 eV": 0.5, "0 to 1.5 eV": 0.74}, "shares_at_the_fermi_level_percent": {"Mo 4d": 49, "W 5d": 22, "V 3d": 13, "the rest": 16}, "states_at_the_fermi_level_per_eV_per_atom_of_its_element": {"V 3d": 0.48, "W 5d": 0.28, "Mo 4d": 0.45}}, "ground_state": {"method": "r²SCAN", "program": "our DFT code", "energy_above_hull_meV_per_atom": 6, "magnetic_order": "none"}, "notes_on_the_results": {"notes": ["Within 1.5 eV of the Fermi level the density of states, per eV and atom and averaged over about 0.1 eV, is highest (1.30) at the lower end of that range. Within 1.5 eV of the Fermi level it is lowest (0.40) at −0.30 eV."]}, "run_times": {"this_property": ["Our DFT code, r²SCAN single point with density of states (8 atoms, 352 k-points, 2,520-point k-mesh for the density of states): 23 s on 16 vCPUs (AMD EPYC)."]}}